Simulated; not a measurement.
{"material": "amorphous SiO₂/largely crystalline HfO₂ with an oxide layer of 75% Sn and 25% Tc", "family": "dipole layers between amorphous silica and largely crystalline hafnia", "design": {"dopant": "Tc", "codopant": "Sn", "share": 75}, "added_cations_1e14_per_cm2": {"Sn": 5.44, "Tc": 1.81}, "method": "Learned potentials made this structure. NEP89 quenched the two films, and PET-MAD relaxed them, and then, with every mass set to 25 u, melted the middle of the stack at 5000 K, held it at 3200 K for 4.5 ps, cooled it to 1400 K in 9 ps and then to 100 K, and relaxed it. r²SCAN at 500 eV (PAW, Γ point, dipole correction) then relaxed it for up to 12 steps, towards 0.12 eV/Å. Atoms tagged 0 stayed where the potentials put them, and those tagged 2 moved as one body. The undoped stacks' and crystalline oxides' values were calculated beforehand in the DFT code, with the same PAW files. A threshold shift is the vacuum step of a blank, which is the same stack with a layer of HfO₂, less this stack's. In trials with Tc alone, no chain of bonds joined the silica to the hafnia in 8 of 11 cells. The shift of such a cell is that of two separate faces with the oxide between them, and not of a bonded gate stack.", "check_against_measurements": "This method missed its check: for six elements, differences between mean shifts were 0.32 V off, where 0.25 was allowed and predicting no change gives 0.44. That supports a large change's direction, and not its size. The other quantities are unchecked. No measured shift was compared for Sn. No measured shift was compared for Tc.", "limits": "There is no silicon channel, gate metal or fixed charge, and the layer was put at the interface by hand. The potentials have no explicit long-range electrostatics. PET-MAD's energies favour large dipoles more than r²SCAN's do, so it probably exaggerates differences between layers. The slab's free faces can set its gap. The melt's height is fixed by an assumed volume for each oxide, which the added thickness mostly repeats.", "note": "This is one small glass. Its step scatters from glass to glass by 0.6 to 1.2 V, depending on the layer, so only the mean of many is a prediction. A state's shares are as the DFT code divides it among the atoms, and another division would give other shares.", "zero_of_the_shifts": "The blank only adds HfO₂ to HfO₂, which should shift nothing, yet its vacuum step lies 0.26 ± 0.05 V from that of the stack with no layer, for an unknown cause. So the zero of these shifts is unsure by about that much, and those from the blank were mostly more negative than the measured ones.", "threshold_shift_of_all_cells_V": {"mean": 0.016, "standard_error": 0.079, "cells": 110, "mean_from_the_stack_with_no_layer": 0.303}, "r2SCAN": {"vacuum_step_hafnia_less_silica_eV": -2.891, "slab_gap_eV": 1.009, "highest_filled_state_shares": {"Si": 0.03, "O": 0.96, "Hf": 0.0, "Tc": 0.0, "Sn": 0.01}, "lowest_empty_state_shares": {"Si": 0.0, "O": 0.48, "Hf": 0.01, "Tc": 0.46, "Sn": 0.05}, "threshold_shift_V": 1.286, "largest_force_left_eV_per_angstrom": 1.11, "dopants": {"Sn": {"effective_coordination_number": 4.75, "oxygen_bond_angstrom": 2.065, "share_of_its_oxygens_on_Si": 0.33, "share_of_its_oxygens_on_Hf": 0.5}, "Tc": {"effective_coordination_number": 3.88, "oxygen_bond_angstrom": 1.716, "share_of_its_oxygens_on_Si": 0.12, "share_of_its_oxygens_on_Hf": 0.0}}, "Si_O_Si_bridges": 43, "oxygens_on_one_Si": 10, "O_O_bonds": 1}, "structure_from_the_learned_potentials": {"cell_angstrom": [10.5, 10.5, 30.0], "elements": "Si Si O O Si O O Si O Si Si Si O O O O Si Si O O O O Si O O O O O Si O Si O O O O O Si O Si O Si O O O O O O O O O Si O Si Si Si Si O Si O O O O O Si Si O O O O O O Si O Hf O Hf O O O O O O O O O Hf O Hf Hf O O O O O O Hf Hf O Hf Hf O O O O O O Hf Hf O Hf Hf Hf O O Hf O Hf O O Hf O Hf O O Hf Hf O Hf O O O O O O Hf O O O O Hf O Hf O O O Tc O Sn O O O O O O O O O O O Sn Sn O O Tc O O O O Sn Sn Sn", "tags": "011000010001101000101101010110100101011010111000000101110001111011010101222121111121211212211212111121122221112122212222222212112221112211221111111111111111111111111111111", "positions_angstrom": [[4.136, 7.156, 6.33], [6.941, 9.91, 12.39], [7.337, 10.482, 13.891], [8.192, 3.64, 8.648], [0.783, 10.255, 5.982], [3.46, 0.611, 9.014], [5.888, 6.121, 8.548], [5.283, 7.248, 12.065], [10.328, 5.417, 7.926], [1.398, 2.364, 6.475], [1.23, 7.497, 5.901], [8.117, 6.066, 12.24], [8.127, 9.579, 11.29], [1.045, 3.868, 6.051], [2.66, 2.655, 10.234], [9.166, 0.664, 8.847], [3.33, 0.616, 7.406], [4.938, 7.411, 8.945], [3.007, 6.836, 15.437], [4.761, 0.127, 6.867], [4.91, 9.226, 19.197], [6.519, 6.172, 12.069], [5.347, 4.935, 7.526], [2.639, 0.257, 11.678], [4.253, 4.158, 8.435], [3.154, 3.556, 13.741], [7.31, 9.97, 7.083], [7.814, 8.47, 15.304], [9.423, 8.585, 10.974], [4.71, 5.647, 6.21], [8.614, 3.567, 10.237], [0.608, 2.029, 7.856], [0.932, 1.259, 5.346], [0.99, 0.658, 9.919], [3.703, 7.352, 7.888], [3.734, 4.899, 10.89], [5.804, 9.42, 7.151], [5.214, 2.74, 10.363], [7.63, 10.095, 15.489], [8.168, 1.87, 6.701], [10.421, 1.596, 9.237], [9.794, 10.191, 6.578], [6.516, 10.37, 16.674], [6.056, 0.606, 11.722], [10.238, 7.814, 14.763], [0.265, 6.257, 5.457], [1.03, 7.616, 7.53], [5.348, 8.243, 6.083], [2.071, 10.156, 7.0], [5.714, 8.797, 8.655], [7.937, 3.423, 7.074], [10.072, 2.862, 10.177], [8.584, 0.428, 7.325], [2.513, 1.038, 10.264], [3.927, 3.648, 9.953], [8.799, 7.194, 15.088], [6.418, 3.913, 6.898], [10.377, 4.962, 6.364], [2.784, 7.264, 5.473], [4.763, 7.383, 10.51], [8.613, 4.877, 11.209], [7.688, 2.511, 11.031], [0.925, 0.166, 17.423], [0.256, 6.779, 8.695], [6.195, 2.179, 11.486], [9.003, 7.327, 11.879], [2.973, 2.084, 6.777], [9.734, 7.882, 9.476], [0.846, 8.879, 5.13], [0.166, 9.371, 11.626], [8.918, 4.305, 6.12], [1.792, 9.327, 11.942], [3.7, 0.08, 24.805], [10.32, 7.078, 23.342], [6.186, 1.828, 23.042], [8.607, 5.399, 20.677], [6.184, 5.327, 23.049], [2.44, 3.508, 21.072], [1.188, 5.924, 12.673], [1.475, 1.058, 14.866], [10.082, 3.525, 21.124], [0.664, 5.227, 15.21], [0.935, 8.826, 23.05], [7.222, 5.335, 19.117], [0.932, 5.328, 23.055], [6.066, 3.57, 19.486], [4.893, 7.089, 21.012], [2.407, 1.829, 24.434], [10.272, 5.294, 16.996], [8.949, 3.577, 24.81], [8.909, 1.833, 22.846], [2.368, 8.548, 18.917], [9.999, 0.152, 21.237], [3.662, 1.835, 22.85], [1.976, 5.233, 19.332], [10.32, 3.578, 23.339], [3.574, 1.718, 20.724], [7.498, 2.184, 18.502], [0.905, 7.071, 19.585], [8.64, 1.788, 20.718], [6.185, 8.827, 23.047], [2.364, 7.097, 21.003], [5.156, 3.57, 15.623], [3.661, 8.826, 22.853], [3.698, 3.577, 24.808], [8.907, 5.327, 22.854], [2.406, 5.326, 24.439], [3.61, 8.847, 20.689], [10.054, 7.041, 21.203], [8.612, 8.822, 20.63], [2.406, 8.826, 24.437], [6.04, 7.047, 19.231], [8.949, 0.08, 24.8], [8.947, 7.078, 24.812], [7.655, 8.826, 24.434], [7.556, 7.107, 20.931], [10.323, 0.078, 23.333], [6.507, 3.576, 24.86], [3.657, 5.327, 22.852], [7.657, 1.829, 24.43], [3.697, 7.077, 24.807], [5.073, 0.078, 23.336], [6.51, 0.08, 24.86], [1.257, 3.576, 24.866], [0.948, 3.527, 19.625], [7.655, 5.326, 24.437], [2.376, 8.32, 10.841], [6.303, 10.498, 18.677], [1.26, 0.079, 24.86], [1.257, 7.08, 24.87], [6.507, 7.078, 24.862], [3.142, 1.766, 16.928], [7.499, 0.163, 20.452], [4.916, 3.488, 21.216], [5.069, 3.577, 23.335], [8.909, 8.824, 22.852], [9.965, 5.467, 19.165], [1.074, 6.829, 17.489], [0.935, 1.83, 23.047], [5.07, 7.076, 23.336], [3.121, 9.543, 16.2], [3.455, 5.277, 20.741], [7.386, 8.658, 18.94], [7.552, 3.524, 20.886], [5.039, 1.736, 19.23], [2.207, 0.535, 16.28], [4.746, 5.066, 19.24], [2.504, 6.387, 11.277], [4.833, 7.151, 17.684], [8.891, 0.529, 16.02], [8.713, 6.349, 16.457], [5.955, 8.64, 12.561], [1.979, 1.791, 19.359], [3.934, 6.797, 12.773], [8.443, 5.967, 13.879], [1.254, 6.107, 9.756], [0.262, 3.383, 17.684], [10.233, 8.859, 19.37], [4.294, 1.212, 14.52], [3.021, 7.643, 17.181], [10.078, 3.947, 14.03], [4.724, 0.084, 21.333], [2.282, 10.39, 20.87], [4.596, 2.836, 14.217], [9.041, 3.637, 15.894], [1.986, 8.852, 13.458], [5.876, 2.967, 12.906], [9.862, 1.506, 19.108], [1.492, 7.05, 14.247], [0.807, 0.076, 19.536], [9.107, 2.135, 17.205]]}, "structure_after_r2SCAN": {"cell_angstrom": [10.5, 10.5, 30.0], "elements": "Si Si O O Si O O Si O Si Si Si O O O O Si Si O O O O Si O O O O O Si O Si O O O O O Si O Si O Si O O O O O O O O O Si O Si Si Si Si O Si O O O O O Si Si O O O O O O Si O Hf O Hf O O O O O O O O O Hf O Hf Hf O O O O O O Hf Hf O Hf Hf O O O O O O Hf Hf O Hf Hf Hf O O Hf O Hf O O Hf O Hf O O Hf Hf O Hf O O O O O O Hf O O O O Hf O Hf O O O Tc O Sn O O O O O O O O O O O Sn Sn O O Tc O O O O Sn Sn Sn", "tags": "011000010001101000101101010110100101011010111000000101110001111011010101222121111121211212211212111121122221112122212222222212112221112211221111111111111111111111111111111", "positions_angstrom": [[4.136, 7.156, 6.33], [6.976, 9.79, 12.26], [7.492, 10.223, 13.772], [8.192, 3.64, 8.648], [0.783, 10.255, 5.982], [3.46, 0.611, 9.014], [5.888, 6.121, 8.548], [5.312, 7.122, 12.074], [10.328, 5.417, 7.926], [1.398, 2.364, 6.475], [1.23, 7.497, 5.901], [8.177, 5.942, 12.179], [8.152, 9.53, 11.16], [1.045, 3.868, 6.051], [2.683, 2.611, 10.263], [9.166, 0.664, 8.847], [3.33, 0.616, 7.406], [4.938, 7.411, 8.945], [3.292, 6.533, 15.36], [4.761, 0.127, 6.867], [4.808, 8.812, 18.661], [6.566, 6.054, 12.163], [5.347, 4.935, 7.526], [2.643, 0.181, 11.682], [4.253, 4.158, 8.435], [3.659, 3.388, 14.509], [7.31, 9.97, 7.083], [8.065, 8.045, 15.066], [9.452, 8.522, 10.977], [4.71, 5.647, 6.21], [8.647, 3.495, 10.19], [0.608, 2.029, 7.856], [0.932, 1.259, 5.346], [0.992, 0.593, 9.916], [3.703, 7.352, 7.888], [3.811, 4.814, 10.907], [5.804, 9.42, 7.151], [5.255, 2.682, 10.378], [7.886, 9.658, 15.26], [8.168, 1.87, 6.701], [10.449, 1.554, 9.223], [9.794, 10.191, 6.578], [6.825, 9.844, 16.519], [6.091, 0.541, 11.712], [10.56, 7.415, 14.756], [0.265, 6.257, 5.457], [1.03, 7.616, 7.53], [5.348, 8.243, 6.083], [2.071, 10.156, 7.0], [5.714, 8.797, 8.655], [7.937, 3.423, 7.074], [10.104, 2.807, 10.195], [8.584, 0.428, 7.325], [2.51, 0.99, 10.27], [3.963, 3.581, 9.939], [9.108, 6.809, 14.975], [6.418, 3.913, 6.898], [10.377, 4.962, 6.364], [2.784, 7.264, 5.473], [4.799, 7.287, 10.523], [8.675, 4.855, 11.079], [7.73, 2.491, 11.074], [1.065, -0.288, 17.058], [0.256, 6.779, 8.695], [6.236, 2.119, 11.489], [8.934, 7.315, 11.935], [2.973, 2.084, 6.777], [9.736, 7.818, 9.513], [0.846, 8.879, 5.13], [0.198, 9.266, 11.67], [8.918, 4.305, 6.12], [1.834, 9.238, 11.933], [3.99, -0.651, 24.494], [10.61, 6.347, 23.031], [6.476, 1.098, 22.73], [8.942, 4.601, 20.419], [6.474, 4.597, 22.738], [2.719, 2.784, 20.73], [1.264, 5.747, 12.501], [1.703, 0.743, 14.562], [10.348, 2.862, 20.804], [0.926, 4.8, 14.959], [1.225, 8.095, 22.738], [7.566, 4.573, 18.841], [1.223, 4.598, 22.744], [6.328, 2.883, 19.123], [5.186, 6.428, 20.8], [2.697, 1.098, 24.122], [10.528, 4.7, 16.732], [9.239, 2.846, 24.499], [9.2, 1.103, 22.535], [2.32, 8.173, 18.762], [10.264, -0.588, 20.923], [3.952, 1.104, 22.538], [2.215, 4.537, 19.05], [10.61, 2.847, 23.028], [3.839, 0.986, 20.436], [7.766, 1.462, 18.253], [1.088, 6.363, 19.356], [8.945, 1.122, 20.446], [6.475, 8.096, 22.735], [2.654, 6.415, 20.641], [5.976, 2.919, 15.95], [3.951, 8.095, 22.542], [3.988, 2.847, 24.497], [9.197, 4.596, 22.542], [2.696, 4.596, 24.127], [3.789, 8.167, 20.442], [10.299, 6.298, 20.927], [8.815, 8.167, 20.398], [2.696, 8.096, 24.126], [6.431, 6.211, 19.197], [9.239, -0.65, 24.489], [9.237, 6.347, 24.501], [7.945, 8.096, 24.123], [7.827, 6.322, 20.654], [10.613, -0.652, 23.022], [6.798, 2.846, 24.548], [3.948, 4.596, 22.541], [7.947, 1.098, 24.119], [3.987, 6.346, 24.496], [5.363, -0.652, 23.024], [6.8, -0.651, 24.548], [1.548, 2.846, 24.554], [1.243, 2.776, 19.311], [7.945, 4.596, 24.126], [2.416, 8.268, 10.793], [6.6, 9.98, 18.442], [1.55, -0.652, 24.549], [1.547, 6.349, 24.558], [6.797, 6.348, 24.551], [3.182, 1.539, 16.658], [7.807, -0.489, 20.178], [5.175, 2.846, 20.832], [5.359, 2.847, 23.023], [9.199, 8.093, 22.54], [10.219, 4.793, 18.87], [1.298, 6.317, 17.298], [1.225, 1.099, 22.735], [5.36, 6.345, 23.025], [3.427, 9.272, 16.057], [3.723, 4.56, 20.41], [7.335, 8.01, 18.842], [7.791, 2.795, 20.587], [5.281, 1.057, 18.906], [2.373, 0.217, 16.002], [5.058, 4.544, 18.856], [2.589, 6.315, 11.128], [4.742, 7.443, 18.156], [9.186, 0.025, 15.765], [9.041, 5.948, 16.344], [5.987, 8.537, 12.483], [2.278, 1.012, 19.077], [3.943, 6.692, 12.763], [8.692, 5.651, 13.77], [1.276, 6.051, 9.705], [0.579, 2.75, 17.359], [10.31, 8.16, 19.088], [4.69, 0.865, 14.53], [2.964, 7.491, 16.976], [10.16, 3.751, 13.715], [5.074, -0.7, 20.903], [2.533, 9.729, 20.713], [5.088, 2.513, 14.54], [9.234, 3.207, 15.696], [2.089, 8.695, 13.431], [5.965, 2.845, 12.983], [10.193, 0.918, 18.86], [1.821, 6.803, 14.045], [1.057, -0.658, 19.254], [9.391, 1.601, 16.91]]}, "run_times": ["melt and quench of 2 cells with the learned potential PET-MAD, 64 runs (171 atoms): 4,347 to 7,940 s each on 4 vCPUs (AMD EPYC).", "r²SCAN relaxation, 126 runs (171 atoms): 133 to 1,594 s each on 16 vCPUs (AMD EPYC, Intel Xeon).", "HSE06 single point, 4 runs (171 atoms): 742 to 1,314 s each on 16 vCPUs (AMD EPYC)."]}